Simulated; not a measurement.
{"formula": "GaP3O9", "space_group": "Cc", "property": "band gap", "method": {"name": "HSE06, without phonons or spin–orbit coupling, but for the values that name the coupling", "program": "dft"}, "notes": ["Coordinates of k are in the reciprocal axes of the conventional cell.", "The remaining notes are on the crystal's structure and ground state.", "A crystal with this formula and space group has been made, but this one began from another, predicted structure, and needn't have the same arrangement of atoms."], "caution": "The crystal's structure or ground state is in some doubt; see the notes after the results.", "structure": {"cell": {"a": 13.005, "b": 6.403, "c": 9.331, "beta": 126.53}, "sites": [["Ga", "4a", 0, 0.239, 0], ["P", "4a", 0.1354, 0.1022, 0.8214], ["P", "4a", 0.2432, 0.4513, 0.7362], ["P", "4a", 0.3628, 0.0859, 0.676], ["O", "4a", 0.026, 0.1154, 0.8327], ["O", "4a", 0.1186, 0.0378, 0.1819], ["O", "4a", 0.1524, 0.4046, 0.0892], ["O", "4a", 0.1656, 0.3294, 0.7906], ["O", "4a", 0.2653, 0.0525, 0.0084], ["O", "4a", 0.2783, 0.2832, 0.6465], ["O", "4a", 0.3589, 0.4596, 0.4028], ["O", "4a", 0.3988, 0.0277, 0.3392], ["O", "4a", 0.4684, 0.1514, 0.6659]], "relaxed_in": "r²SCAN", "starting_structure": "a calculated one from the Alexandria database"}, "values": {"band_gap_eV": 7.26, "gap_type": "indirect", "valence_top_at": "zone-boundary point k = (0.5, 0.5, −0.5)", "conduction_bottom_at": "Γ", "least_direct_gap_eV": 7.3, "least_direct_gap_at": "Γ", "band_gap_with_spin_orbit_eV": 7.26}, "ground_state": {"method": "r²SCAN", "program": "dft", "energy_above_hull_meV_per_atom": 8, "band_gap_eV": 6.01, "magnetic_order": "none"}, "notes_on_the_results": {"notes": ["Spin–orbit coupling doesn't change the gap in r²SCAN on this structure, and so is taken not to change HSE06's.", "The remaining notes are on the crystal's structure and ground state.", "The crystal lies 8 meV per atom above another structure of this formula, one from the Materials Project in space group Cc too but with its atoms arranged differently."], "on_the_method": {"known_error": "In our tests on 19 crystals other than halides to which it gave over 6 eV, HSE06 missed the measured gap, mostly an edge of absorption, by 0.65 eV on average, and was usually too narrow."}}, "run_times": {"this_property": ["HSE06 single point with band energies (26 atoms, 18 k-points, bands at 4 k-points): 24 s on 16 vCPUs (AMD EPYC).", "r²SCAN+SOC single point with band energies (26 atoms, 36 k-points, with a search for the band edges over many further k-points): 79 s on 16 vCPUs (AMD EPYC).", "Together these used 27 vCPU-minutes.", "Of these, the runs added for a study of the band edges with spin–orbit coupling (methods run: r²SCAN+SOC) used 21 vCPU-minutes.", "A calculation may also rest on runs that weren't added for it."]}}